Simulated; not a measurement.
{"series": "exchange with a surface group, as the face changes (reaction: GaCl₃(g) + H* → GaCl₂* + HCl(g); crystal: InN; cover of the other sites: H)", "what_changes": "the face", "about": "These values are gathered from the members' own records, and the series may have further members that aren't given here. A pair of members is compared in the methods that have both. The methods disagree on it if two put it in opposite orders, each by more than any stated margin, and it's otherwise too close to tell if one is within that margin. Signs are counted likewise. A percentage is null where the mean size is within the margin. Agreement between methods doesn't show that they're right.", "quantities": [{"quantity": "the adsorption energy, in eV", "methods_and_checks": ["Plane-wave PAW DFT on slabs in the DFT code, with no zero-point terms. A learned potential proposed the structures, r²SCAN+rVV10 converged them, and any other method is a single point on those. This sort of step hasn't been checked against measurements. Where 17 of our saddles' energies from the gas were set against experiments, mostly for small molecules on silicon and metals, r²SCAN+rVV10 was off by 0.38 eV on average (70% of their mean size), and too low in 16. On the same structures the error was 0.30 eV (55%) in rev-vdW-DF2, 0.28 eV (51%) in RPBE. RPBE has no dispersion term, so can put a state that dispersion binds, as it does a large adsorbed molecule, far too high. The methods' agreement is therefore also counted without it."], "members": [{"member": "(000-1), at a surface N atom, with one top atom in four uncovered", "note": "Its own record lists a doubt.", "r²SCAN+rVV10": -3.52, "HSE06-D3(BJ)": -3.79, "rev-vdW-DF2": -3.12, "RPBE": -2.05}, {"member": "(0001), at a surface In atom, with one top atom in four uncovered", "note": "Its own record lists a doubt. A deeper minimum, in which a bond had already parted, isn't counted.", "r²SCAN+rVV10": -1.73, "HSE06-D3(BJ)": -1.87, "rev-vdW-DF2": -1.49, "RPBE": -0.71, "ωB97M-V": -1.68}, {"member": "(0001)-2×2 with N adatoms, at a surface N adatom", "note": "In its adsorbed state a bond of the surface's own has already changed.", "r²SCAN+rVV10": -3.14, "HSE06-D3(BJ)": -3.43, "rev-vdW-DF2": -2.67, "RPBE": -1.8}], "agreement": {"margin": 0.03, "all methods but RPBE": {"on_each_member's_sign": {"agree": 3, "disagree": 0}, "on_each_pair's_order": {"agree": 3, "disagree": 0}}, "all methods": {"on_each_member's_sign": {"agree": 3, "disagree": 0}, "on_each_pair's_order": {"agree": 3, "disagree": 0}}, "HSE06-D3(BJ) against r²SCAN+rVV10": {"on_each_member's_sign": {"agree": 3, "disagree": 0}, "on_each_pair's_order": {"agree": 3, "disagree": 0}, "mean_difference": -0.233, "mean_absolute_difference_as_percent_of_the_mean_size": 8.3, "mean_absolute_difference_in_changes_between_members_as_percent_of_their_mean_size": 8.4}, "rev-vdW-DF2 against r²SCAN+rVV10": {"on_each_member's_sign": {"agree": 3, "disagree": 0}, "on_each_pair's_order": {"agree": 3, "disagree": 0}, "mean_difference": 0.37, "mean_absolute_difference_as_percent_of_the_mean_size": 13.2, "mean_absolute_difference_in_changes_between_members_as_percent_of_their_mean_size": 12.8}, "RPBE against r²SCAN+rVV10": {"on_each_member's_sign": {"agree": 3, "disagree": 0}, "on_each_pair's_order": {"agree": 3, "disagree": 0}, "mean_difference": 1.28, "mean_absolute_difference_as_percent_of_the_mean_size": 45.6, "mean_absolute_difference_in_changes_between_members_as_percent_of_their_mean_size": 25.1}}}, {"quantity": "the reaction energy, in eV", "methods_and_checks": ["Plane-wave PAW DFT on slabs in the DFT code, with no zero-point terms. A learned potential proposed the structures, r²SCAN+rVV10 converged them, and any other method is a single point on those. This sort of step hasn't been checked against measurements. Where 17 of our saddles' energies from the gas were set against experiments, mostly for small molecules on silicon and metals, r²SCAN+rVV10 was off by 0.38 eV on average (70% of their mean size), and too low in 16. On the same structures the error was 0.30 eV (55%) in rev-vdW-DF2, 0.28 eV (51%) in RPBE. RPBE has no dispersion term, so can put a state that dispersion binds, as it does a large adsorbed molecule, far too high. The methods' agreement is therefore also counted without it."], "members": [{"member": "(000-1), at a surface N atom, with one top atom in four uncovered", "note": "Its own record lists a doubt.", "r²SCAN+rVV10": -0.26, "HSE06-D3(BJ)": -0.38, "rev-vdW-DF2": -0.17, "RPBE": 0.43}, {"member": "(0001), at a surface In atom, with one top atom in four uncovered", "note": "Its own record lists a doubt. A deeper minimum, in which a bond had already parted, isn't counted.", "r²SCAN+rVV10": -1.15, "HSE06-D3(BJ)": -1.32, "rev-vdW-DF2": -1.06, "RPBE": -0.52, "ωB97M-V": -1.1}, {"member": "(0001)-2×2 with N adatoms, at a surface N adatom", "r²SCAN+rVV10": 0.13, "HSE06-D3(BJ)": 0.01, "rev-vdW-DF2": 0.2, "RPBE": 0.59}], "agreement": {"margin": 0.03, "all methods but RPBE": {"on_each_member's_sign": {"agree": 2, "disagree": 0, "too_close_to_tell": 1}, "on_each_pair's_order": {"agree": 3, "disagree": 0}}, "all methods": {"on_each_member's_sign": {"agree": 1, "disagree": 1, "too_close_to_tell": 1}, "on_each_pair's_order": {"agree": 3, "disagree": 0}}, "HSE06-D3(BJ) against r²SCAN+rVV10": {"on_each_member's_sign": {"agree": 2, "disagree": 0, "too_close_to_tell": 1}, "on_each_pair's_order": {"agree": 3, "disagree": 0}, "mean_difference": -0.137, "mean_absolute_difference_as_percent_of_the_mean_size": 26.6, "mean_absolute_difference_in_changes_between_members_as_percent_of_their_mean_size": 3.9}, "rev-vdW-DF2 against r²SCAN+rVV10": {"on_each_member's_sign": {"agree": 3, "disagree": 0}, "on_each_pair's_order": {"agree": 3, "disagree": 0}, "mean_difference": 0.0833, "mean_absolute_difference_as_percent_of_the_mean_size": 16.2, "mean_absolute_difference_in_changes_between_members_as_percent_of_their_mean_size": 1.6}, "RPBE against r²SCAN+rVV10": {"on_each_member's_sign": {"agree": 2, "disagree": 1}, "on_each_pair's_order": {"agree": 3, "disagree": 0}, "mean_difference": 0.593, "mean_absolute_difference_as_percent_of_the_mean_size": 115.6, "mean_absolute_difference_in_changes_between_members_as_percent_of_their_mean_size": 18.0}}}]}